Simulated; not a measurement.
{"formula": "La6Sc2Mg", "space_group": "C2/m", "property": "Bader charges", "method": {"name": "r²SCAN, with Bader's analysis of the density", "program": "our DFT code", "known_error": "In our tests on over 100 crystals, our DFT code's and VASP's mean charges of an element differed by 0.01 e in the median, and by about 0.3 e at most, in perchlorates, where our DFT code's match a calculation with all the electrons."}, "notes": ["Sites are numbered by element in the order of the structure's list, and are given only where an element's atoms differ by 0.05 e or more.", "A Bader charge is not an oxidation state: in a salt it's usually smaller, and in an alloy it also counts how the atoms share the space.", "Our own script averages the atoms' charges, and gives any maximum of the density on a bond between two like atoms of a non-metal or metalloid to those atoms.", "Electrons between the atoms, as in an electride, count as an atom's unless the density has a maximum there."], "caution": "The crystal's structure or ground state is in some doubt; see the notes after the results.", "values": {"mean_charges_e": {"La": 0.02, "Sc": 0.16, "Mg": -0.44}, "charges_of_unlike_sites_e": {"La1": -0.01, "La2": -0.03, "La3": 0.09}, "mean_basin_volumes_Å3": {"La": 35.6, "Sc": 26.3, "Mg": 28.8}}, "structure": {"cell": {"a": 11.442, "b": 5.012, "c": 10.818, "beta": 108.12}, "sites": [["La", "4i", 0.0018, 0, 0.3398], ["La", "4i", 0.3284, 0, 0.7696], ["La", "4i", 0.3276, 0, 0.1107], ["Sc", "4i", 0.3312, 0, 0.4502], ["Mg", "2a", 0, 0, 0]], "relaxed_in": "r²SCAN", "starting_structure": "a calculated one from the Alexandria database"}, "ground_state": {"method": "r²SCAN", "program": "our DFT code", "energy_above_hull_meV_per_atom": 63, "magnetic_order": "antiferromagnetic"}, "notes_on_the_results": {"notes": ["The remaining notes are on the crystal's structure and ground state.", "DFT often gives a metal weak moments that the real one lacks, so this one's may not be real."]}, "run_times": {"this_property": ["Our DFT code, r²SCAN single point with Bader charges, 2 runs (18 atoms, 160 k-points, spin-polarised): 1.9 to 2.4 min each on 16 vCPUs."]}}